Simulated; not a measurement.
{"formula": "Ag2HgSiS4", "space_group": "Pmn2_1", "property": "surface energy and band edges", "of": {"face": "(0 1 0)", "termination": "Ag2S2, with SiS at 1.04 Å beneath it as cut"}, "method": {"name": "r²SCAN on a slab, with HSE06 for the band edges that are marked so", "program": "dft", "known_error": "In our tests on ten faces, ionisation energies were on average 0.4 eV off in HSE06 and 0.8 in r²SCAN, and up to 1.1 and 1.7 too low (MgO), and seven faces' affinities 0.3 and 0.4 eV off on average, and up to 0.9 and 1.2; the surface energy is untested."}, "notes": ["The cut breaks 7.9 Ag–S (2.55 Å) bonds per nm², for the two new faces together.", "The slab is bare and stoichiometric. A learned potential (PET-OMat) chose its cut and starting positions, from which r²SCAN relaxed it, with its middle held. A reconstruction may have been missed.", "The values leave out spin–orbit coupling.", "The remaining notes are on the crystal's structure and ground state.", "r²SCAN puts Cu's and Ag's filled d levels too high, so such a compound's gap is typically 0.6 to 1.1 eV too narrow, and can close."], "values": {"surface_energy_J_per_m2": 0.21, "ionisation_energy_eV": 5.53, "electron_affinity_eV": 4.58, "ionisation_energy_hse06_eV": 5.99, "electron_affinity_hse06_eV": 4.33, "gap_at_face_eV": 0.94, "tensile_surface_stress_averaged_over_directions_N_per_m": 0.0, "outer_atoms_move_out_from_slab_middle_A": {"S": 0.15, "Ag": -0.57}}, "structure": {"cell": {"a": 7.665, "b": 7.04, "c": 6.636}, "sites": [["Ag", "4b", 0.2412, 0.1707, 0], ["Hg", "2a", 0, 0.3673, 0.4858], ["Si", "2a", 0, 0.6756, 0.9825], ["S", "2a", 0, 0.3913, 0.8726], ["S", "2a", 0, 0.6852, 0.3037], ["S", "4b", 0.2252, 0.827, 0.8778]], "relaxed_in": "r²SCAN", "starting_structure": "a guess, made by putting other elements into another crystal's structure, and relaxing or resizing it with learned potentials", "slab": {"atoms": 48, "thickness_A": 21.1, "surface_cell": {"a": 6.64, "b": 7.66, "gamma": 90.0}}}, "ground_state": {"method": "r²SCAN", "program": "dft", "energy_above_hull_meV_per_atom": 0, "magnetic_order": "none"}, "run_times": {"this_property": ["The learned potential PET-OMat, first guess at the structure, which DFT may not use (16 atoms): 9 s on 4 vCPUs (AMD EPYC).", "The learned potential PET-OMat, screening and relaxations of candidate slabs, 3 runs (at most 128 atoms): from 55 s (1 face) to 11 min (14 faces) on 16 vCPUs, summing to 13 min.", "r²SCAN relaxation in a fixed cell, 6 runs (cell with vacuum): from 25 s (32 atoms, 12 k-points, 5 steps) to 1.8 min (96 atoms, 8 k-points, 6 steps) on 16 vCPUs (AMD EPYC), summing to 5.9 min.", "r²SCAN single point, 7 runs (cell with vacuum): from 17 s (32 atoms, 15 k-points) to 79 s (96 atoms, 10 k-points) on 16 vCPUs (AMD EPYC), summing to 4.2 min.", "r²SCAN single point, 5 runs: from 23 s (16 atoms, 100 k-points) to 31 s (16 atoms, 110 k-points) on 4 vCPUs (AMD EPYC), summing to 2.2 min.", "r²SCAN single point with band energies, 3 runs (cell with vacuum): from 64 s (48 atoms, 15 k-points, bands at 14 k-points) to 3.1 min (96 atoms, 10 k-points, bands at 14 k-points) on 16 vCPUs (AMD EPYC), summing to 5.4 min.", "r²SCAN single point with band energies (16 atoms, 54 k-points, bands at 1 k-point): 20 s on 4 vCPUs (AMD EPYC).", "HSE06 single point, 4 runs: from 31 s (16 atoms, 54 k-points) to 2.9 min (64 atoms, 3 k-points, cell with vacuum) on 16 vCPUs (AMD EPYC), summing to 6.2 min.", "Together these used 9.5 vCPU-hours.", "These runs were for 3 cuts of its faces together."]}}